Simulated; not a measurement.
{"formula": "CsNaPaBr6", "space_group": "P-31c", "property": "Bader charges", "method": {"name": "r²SCAN+rVV10, with Bader's analysis of the density", "program": "our DFT code", "known_error": "In our tests on over 100 crystals, our DFT code's and VASP's mean charges of an element differed by 0.01 e in the median, and by about 0.3 e at most, in perchlorates, where our DFT code's match a calculation with all the electrons."}, "notes": ["A Bader charge is not an oxidation state: in a salt it's usually smaller, and in an alloy it also counts how the atoms share the space.", "Our own script averages the atoms' charges, and gives any maximum of the density on a bond between two like atoms of a non-metal or metalloid to those atoms.", "The values leave out spin–orbit coupling.", "The remaining notes are on the crystal's structure and ground state.", "Few compounds of Pa have been made, so a missing competing phase is likelier than usual.", "A partly filled 5f shell has several states in r²SCAN, and a calculation can end in one that is up to 0.1 eV per atom above the lowest, with another gap and another ranking of the magnetic orders.", "r²SCAN puts the filled 5f levels of protactinium too high and the empty ones too low, so the real gap may be much wider than r²SCAN's, as it was by 1.5 to 2 eV in our tests of three dioxides.", "With spin–orbit coupling a gap in r²SCAN+rVV10 is usually too narrow, so it needn't be nearer the real one than the gap without.", "r²SCAN+rVV10 can choose the wrong magnetic order, or give one to a crystal that really has none."], "caution": "The crystal's structure or ground state is in some doubt; see the notes after the results.", "values": {"mean_charges_e": {"Cs": 0.88, "Na": 0.88, "Pa": 2.34, "Br": -0.68}, "mean_basin_volumes_Å3": {"Cs": 40.1, "Na": 9.5, "Pa": 20.8, "Br": 43.6}}, "structure": {"cell": {"a": 7.423, "c": 15.668}, "sites": [["Cs", "2b", 0, 0, 0], ["Na", "2c", "1/3", "2/3", 0.25], ["Pa", "2d", "2/3", "1/3", 0.25], ["Br", "12i", 0.0125, 0.3745, 0.6456]], "relaxed_in": "r²SCAN+rVV10", "starting_structure": "a calculated one from the Alexandria database"}, "ground_state": {"method": "r²SCAN+rVV10", "program": "our DFT code", "energy_above_hull_meV_per_atom": 48, "magnetic_order": "ferromagnetic", "kind_of_order_is_decided_in_this_method": false}, "notes_on_the_results": {"notes": ["The basins leave out 11% of the cell, where the density is under 0.001 electrons per bohr³.", "The remaining notes are on the crystal's structure and ground state.", "The ground state's moments on protactinium are the spins alone, without the orbital moments that spin–orbit coupling brings. The real moments on protactinium, and their order, may be quite different, or they may vanish.", "The magnetic order is undecided, since the lowest states are too close to rank with confidence. The spins lie 7.4 Å or more apart and hardly couple, so they would be paramagnetic at all but the lowest temperatures."]}, "run_times": {"this_property": ["Our DFT code, r²SCAN+rVV10 single point with Bader charges (18 atoms, 75 k-points, spin-polarised): 43 s on 16 vCPUs (Intel Xeon)."]}}